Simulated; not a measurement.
{"formula": "KLa5V2O13", "space_group": "C2/m", "property": "elastic stiffness", "method": {"name": "r²SCAN, from the stresses under strains of about 1% with the atoms relaxed, at 0 K", "program": "dft", "known_error": "In our tests of r²SCAN on semiconductors and insulators without moments, the bulk modulus was typically 6% from the measured one (167 crystals), and the shear modulus 4%, mostly too high (57)."}, "notes": ["The constants are the independent ones, in Voigt's notation, with x along a and y in the plane of a and b.", "The first three moduli are a polycrystal's, as Hill's means of Reuss's and Voigt's bounds, and they give the sound speeds and the Debye temperature. The hydrostatic bulk modulus is a single crystal's, in the limit of zero pressure. The minimum conductivity is Cahill's estimate of what vibrations alone would carry in the same solid fully disordered, at high temperature, and isn't the crystal's.", "An elastically stable crystal can still have unstable vibrations.", "The remaining notes are on the crystal's structure and ground state.", "In a chromate or an alkali metal's vanadate, the gap in r²SCAN can be too wide, as four were by 15 to 23% in our tests."], "structure": {"cell": {"a": 20.199, "b": 5.936, "c": 12.587, "beta": 118.2}, "sites": [["K", "4g", 0, 0.2487, 0], ["La", "4i", 0.0314, 0, 0.6666], ["La", "4i", 0.1908, 0, 0.4119], ["La", "4i", 0.2379, 0, 0.7427], ["La", "4i", 0.3347, 0, 0.1146], ["La", "4i", 0.3915, 0, 0.4433], ["V", "4i", 0.1551, 0, 0.0544], ["V", "4i", 0.4411, 0, 0.7416], ["O", "4h", 0, 0.2434, 0.5], ["O", "4i", 0.0801, 0, 0.9154], ["O", "4i", 0.1276, 0, 0.161], ["O", "4i", 0.3854, 0, 0.8071], ["O", "4i", 0.4668, 0, 0.1496], ["O", "8j", 0.0761, 0.2665, 0.3495], ["O", "8j", 0.1374, 0.2504, 0.7298], ["O", "8j", 0.2111, 0.2333, 0.07], ["O", "8j", 0.2169, 0.2459, 0.5823]], "relaxed_in": "r²SCAN", "starting_structure": "a calculated one from the Materials Project"}, "values": {"bulk_modulus_GPa": 99.2, "shear_modulus_GPa": 38.8, "young_modulus_GPa": 103, "poisson_ratio": 0.33, "elastically_stable": true, "elastic_constants_GPa": {"C11": 165, "C12": 69.7, "C13": 60.7, "C22": 185, "C23": 67.8, "C33": 152, "C44": 35.0, "C55": 33.6, "C66": 29.9, "C15": 8.9, "C25": 2.5, "C35": -0.4, "C46": 3.5}, "density_g_per_cm3": 5.21, "hydrostatic_bulk_modulus_GPa": 98.5, "bulk_modulus_bounds_GPa": [98.5, 99.9], "shear_modulus_bounds_GPa": [37.6, 40.0], "universal_anisotropy_index": 0.34, "bulk_over_shear_modulus": 2.56, "young_moduli_along_x_y_z_GPa": [127, 142, 118], "linear_compressibilities_along_x_y_z_per_TPa": [3.55, 2.62, 3.98], "longitudinal_sound_speed_km_per_s": 5.38, "transverse_sound_speed_km_per_s": 2.73, "mean_sound_speed_km_per_s": 3.06, "debye_temperature_K": 362, "minimum_lattice_thermal_conductivity_W_per_m_K": 0.96}, "ground_state": {"method": "r²SCAN", "program": "dft", "energy_above_hull_meV_per_atom": 0, "magnetic_order": "none"}, "run_times": {"this_property": ["r²SCAN relaxation in a fixed cell for the elastic constants, 9 runs (42 atoms, 36 k-points): from 29 s to 3.2 min (both of those: 6 steps) on 16 vCPUs, summing to 11 min."]}}